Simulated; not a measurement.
{"formula": "BaSrAg2Te2F2", "space_group": "P4mm", "property": "point defect", "of": {"defect": "Li on Sr's site"}, "method": {"name": "r²SCAN supercell at one k-point, searched from several starting structures in PBEsol, corrected for its size, and set against HSE06's band edges", "program": "VASP 6.6.1, with our DFT code for the band edges and the permittivity, and pydefect 0.10.1 for the correction", "known_error": "Twenty-four acceptors' levels were 0.26 eV from measured ones on average, and mostly too deep; formation energies were 0.5 eV off for Schottky and Frenkel pairs, nearly all in halides, and a like calculation of neutral oxygen vacancies was 0.8 eV off."}, "notes": ["Charges from +1 to −1 were calculated, in a supercell of 48 atoms whose images lie 9.9 Å apart. There, at one mean-value k-point, away from Γ, VASP relaxed nine defect structures with PBEsol, and then, with r²SCAN, the best at each charge that the defect held. A relaxation stops, often at its first step in the second functional, once it is predicted to gain under 4 meV more in the first or 8 meV in the second, and that gain is counted. One that runs out of steps may have up to 50 meV left. The size correction (after Kumagai and Oba) uses a static permittivity of 13.2 to 13.9 by axis.", "Only the nearest neighbours are listed, so longer bonds may be left out.", "The remaining notes are on the crystal's structure and ground state.", "r²SCAN puts Cu's and Ag's filled d levels too high, so such a compound's gap is typically 0.6 to 1.1 eV too narrow, and can close.", "With spin–orbit coupling a gap in r²SCAN is usually too narrow, so it needn't be nearer the real one than the gap without."], "structure": {"cell": {"a": 4.439, "c": 9.715}, "sites": [["Ag", "2c", 0.5, 0, 0], ["Ba", "1a", 0, 0, 0.3634], ["Sr", "1b", 0.5, 0.5, 0.6436], ["Te", "1a", 0, 0, 0.8091], ["Te", "1b", 0.5, 0.5, 0.1925], ["F", "2c", 0.5, 0, 0.5159]], "relaxed_in": "r²SCAN", "starting_structure": "a calculated one from the Open Quantum Materials Database"}, "values": {"host_band_gap_eV": 2.29, "stable_charges": [0, -1], "transition_levels": [{"charges": "0/-1", "above_valence_band_eV": 0.07, "below_conduction_band_eV": 2.22, "kind": "shallow acceptor"}], "formation_energy_with_fermi_level_at_valence_band_top_eV": {"0": 1.58, "-1": 1.64}, "formation_energy_with_fermi_level_in_mid_gap_eV": 0.5, "growth_for_these_energies": {"favours_the_defect": "most", "chemical_potentials_from_elements_at_0_K_eV": {"Li": -2.06, "Sr": -4.18}, "in_equilibrium_with": ["the phases into which the crystal would decompose, in its place", "elemental Te", "solid SrAgTeF from the Materials Project", "solid Ag₂Te from our own calculations", "solid LiF from the Materials Project"]}}, "ground_state": {"method": "r²SCAN", "program": "our DFT code", "energy_above_hull_meV_per_atom": 7, "magnetic_order": "none"}, "notes_on_the_results": {"notes": ["Aligned by the mean electrostatic potential, HSE06's valence-band top lies 0.32 eV below r²SCAN's, and its conduction-band bottom 0.07 eV above r²SCAN's, whose gap is 1.90 eV with the supercell's settings. These values leave out spin–orbit coupling, which narrows the ground state's gap by 0.20 eV. Unless it is said below, a deep level stays put while those edges move, so its depth changes by that edge's shift.", "The level (0/−1) is shallow: no deeper state of its hole was found by a search that began in PBEsol, and a hydrogen-like model with a calculated band mass of 0.88 free-electron masses binds it by roughly 0.066 eV.", "At a charge of −1, it has 4 Ag at 2.96 to 3.00 Å and 4 Te at 3.04 to 3.08 Å, where Sr had 4 F at 2.54 Å and 4 Te at 3.53 Å (of which 4 F are now 3.88 to 3.94 Å away), and lies 1.5 Å off the site.", "These energies put the crystal 7 meV per atom above its competing phases of other formulas, which is within the functional's error, so it is taken as level with them, which narrows the chemical potentials' range or fixes them.", "F₂ is taken as no richer than at 1000 K and 1 bar, and all else is at 0 K. With the Fermi level less than 0.65 eV below the conduction-band bottom its energy is below zero, so it would form until it had pushed the Fermi level back."]}, "run_times": {"this_property": ["Our DFT code, r²SCAN single point (8 atoms, 75 k-points): 8 s on 4 vCPUs (AMD EPYC).", "Our DFT code, HSE06 single point with band energies (8 atoms, 75 k-points, bands at 1 k-point): 39 s on 16 vCPUs (AMD EPYC).", "Our DFT code, r²SCAN single point with band energies (8 atoms, 147 k-points, bands at 4 k-points): 11 s on 4 vCPUs (AMD EPYC).", "Our DFT code, r²SCAN DFPT Γ-point phonons, permittivity and Born charges with their ground state (8 atoms, 72 k-points, 200-point k-mesh for the density and further k-points of its own for the field's response): 34 s on 16 vCPUs (AMD EPYC).", "pydefect, finite-size charge corrections, 7 runs: 2 to 3 s each on 4 vCPUs (AMD EPYC), summing to 16 s.", "Its runs, timed or not, include those on the perfect crystal, and any on an element, but not those behind its hull of competing phases."]}}